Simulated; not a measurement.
{"step": "SiBr2I2* → SiBrI2* + Br*", "face": "Mo₃Si(110)", "about": "Part of a network of reactions for the thermal atomic layer deposition of Mo3Si on itself. The slab was cut from the crystal at rev-vdW-DF2's lattice (a = 4.891 Å), and is 6.7 Å thick, with its lowest 44% of atoms held and Si outermost. In rev-vdW-DF2 it had the lowest surface energy of 15 endings of 5 low-index faces that aren't polar, each in its smallest cell, at chemical potentials midway between those of the film's equilibria with its two neighbouring solids. In rev-vdW-DF2's tests of this slab with Cl, CO and an adatom, a finer k-mesh than the energies' moved an energy of adsorption by up to 0.008 eV (0.5%), a wider cell (where the site was the same) by 0.005 eV (0.3%), and more held layers by 0.05 eV (3.1%), where the percentages are of those energies' mean size.", "method": "Plane-wave PAW DFT in our DFT code. rev-vdW-DF2 made the structures and vibrations, from starts that learned potentials proposed, and r²SCAN+rVV10, optB88-vdW and RPBE are single points on those structures. optB88-vdW is close kin to rev-vdW-DF2, so their agreement shows little, and RPBE has no dispersion, so it binds large fragments too weakly. A star marks what is adsorbed. Each fragment is alone in its cell on a clean face, where a film that grows is crowded and rough. Energies are electronic, with no zero-point energy unless they say so. The slab is Mo48Si24, with its lowest 32 atoms held, in a cell of 1.35 nm² by 25 Å, with a dipole correction. Its k-mesh is 2×2 shifted for structures and 3×3 shifted for energies, which are extrapolated from a Gaussian smearing of 0.2 eV. Each energy had a search for lower electronic states. rev-vdW-DF2's also tested for a magnet, and the other methods have spin only where it found one. Wavenumbers are with the slab held still, so by the reduced mass the stretch of a bond to one of its atoms is too low, by up to about half where that atom is much the lighter. Reactants and products are each at their lowest found, and apart, from runs that aren't among those timed here. For a metal complex that any cycle doses, a whole silane, H2, O2, O3 and N2O, that is only among the forms in which it lands from the gas. Free molecules and solids were relaxed in rev-vdW-DF2 too, in cells and meshes of their own, and each method has one cutoff for them and the slab. Atoms count as bonded within 1.22 times the sum of their covalent radii plus 0.1 Å, and hollows of different stacking aren't told apart.", "search": "The learned potential PET-MAD began 18 scans and 40 guesses with the bonds half made, and refined the lowest, which it also tried at 24 other places. Another learned potential climbed from 32 copies of the lowest tops. DFT tried 3 of the lowest paths, and a lower one may exist. Moves between sites and conformers are taken to be faster than the step. One calculator jumped between all these structures, which is the likely cause of any warning on its trajectory's energy.", "known_errors": ["Against 15 barriers of small molecules on Ru, Rh, Ir and NiAl, derived from measurements (three are those of functionals that match molecular beams, one of them RPBE), the mean absolute error was 0.41 eV (46% of the mean size) in rev-vdW-DF2, 0.50 (55%) in r²SCAN+rVV10, 0.35 (39%) in optB88-vdW and 0.16 (18%) in RPBE. On average rev-vdW-DF2 put the 7 from the gas 0.56 eV (77%) too low, the 5 splittings on the surface 0.29 eV (31%) too low and the 3 recombinations 0.28 eV (22%) too high. In rev-vdW-DF2, 29 differences between them of over 0.2 eV (0.87 on average) were 58% off, and 86% had the right sign. So rev-vdW-DF2 missed our pass mark (0.2 eV and 25%, with differences under 50% off and 85% right in sign). RPBE met it. Trends between faces are barely tested. No measured case had a halogen, a precursor or a large ligand, or was on Mo or a silicide.", "A random 162 steps were searched again on PET-MAD alone, about three times as hard and from another seed. In rev-vdW-DF2 its top was over 0.1 eV lower (about 14% of a typical barrier) in 24, and that much higher in 11. Only 10 of the lower ones were converged saddles that lead to the products, and those were at most 0.5 eV lower.", "As a test of the program alone, VASP made r²SCAN+rVV10 single points on the same structures for 1099 steps of smaller fragments without spin. Its barriers differed from our DFT code's by a mean 0.004 eV (0.6% of their mean size), and by at most 0.03."], "outcome": "On the lowest proposed path DFT found no saddle, and its products relaxed straight back to the reactants. The path may rise further, so the barrier is a lower bound for it. The top is no stationary point: DFT relaxed it with its reacting coordinates held where PET-MAD's path was highest, and with springs on any other bond within the adsorbate that was about to part.", "top_above_the_reactants_eV": {"rev-vdW-DF2": 0.24, "r²SCAN+rVV10": 0.25, "optB88-vdW": 0.22, "RPBE": 0.2, "range": "0.05 eV, 22% of their mean size (0.03 eV without RPBE)"}, "top_above_the_free_molecule_eV": {"rev-vdW-DF2": -2.1, "r²SCAN+rVV10": -1.98, "optB88-vdW": -2.13, "RPBE": -0.56, "range": "1.57 eV, 93% of their mean size (0.15 eV without RPBE)", "signs": "agree"}, "reaction_energy_eV": {"rev-vdW-DF2": -0.46, "r²SCAN+rVV10": -0.44, "optB88-vdW": -0.45, "RPBE": -0.55, "range": "0.11 eV, 23% of their mean size (0.02 eV without RPBE)", "signs": "agree"}, "rates": {"about": "By transition-state theory, at kT/h over the highest in free energy of the top and the two sides, with no tunnelling, diffusion or count of equivalent paths. Where two fragments meet, a constant is per site, and is to be multiplied by both coverages. The adsorbate's atoms vibrate harmonically on a rigid slab, with imaginary modes and those under 50 cm⁻¹ raised to that, which understates the entropy of what is loosely bound.", "°C": [200, 300, 400], "forward": {"rev-vdW-DF2_zero_point_change_to_the_top_eV": -0.01, "rev-vdW-DF2_prefactor_over_the_top_at_300_°C_per_s": "4.7e+12", "log10_rate_constant_per_s": {"rev-vdW-DF2": [10.2, 10.7, 11.0], "r²SCAN+rVV10": [10.0, 10.5, 10.8], "optB88-vdW": [10.4, 10.8, 11.1], "RPBE": [10.6, 11.0, 11.2], "range": [0.6, 0.5, 0.4], "range_without_RPBE": [0.4, 0.3, 0.3]}}, "backward": {"rev-vdW-DF2_zero_point_change_to_the_top_eV": 0.0, "rev-vdW-DF2_prefactor_over_the_top_at_300_°C_per_s": "1.8e+12", "log10_rate_constant_per_s": {"rev-vdW-DF2": [4.9, 6.2, 7.1], "r²SCAN+rVV10": [4.9, 6.2, 7.1], "optB88-vdW": [5.2, 6.4, 7.3], "RPBE": [4.3, 5.7, 6.7], "range": [0.9, 0.7, 0.6], "range_without_RPBE": [0.3, 0.2, 0.2]}}, "from_the_gas": {"about": "Of an ideal gas that is trapped at every collision, and then either leaves or takes this step, on 15 sites a nm².", "collisions_per_site_and_s_at_10_Pa": [3800.0, 3500.0, 3200.0], "log10_chance_per_collision": {"rev-vdW-DF2": [0.0, 0.0, 0.0], "r²SCAN+rVV10": [0.0, 0.0, 0.0], "optB88-vdW": [0.0, 0.0, 0.0], "RPBE": [-0.2, -0.6, -1.1], "range": [0.2, 0.6, 1.1], "range_without_RPBE": [0.0, 0.0, 0.0]}}}, "in_rev-vdW-DF2": {"apart": {"SiBr2I2*": "Si to 1 Si; Br to 1 Mo; I to 1 Mo (×2)", "Br*": "Br to 1 Mo and 1 Si", "SiBrI2*": "Si to 1 Mo; I to 1 Mo (×2)"}, "along_the_path": {"before": {"eV_against_the_top_on_the_structures_mesh": -0.24, "parting_Si2–Br3_Å": 2.52, "bonded": "Si to 1 Si; Br to 1 Mo; I to 1 Mo (×2)"}, "top": {"eV_against_the_top_on_the_structures_mesh": 0.0, "parting_Si2–Br3_Å": 3.3, "bonded": "Si to 1 Si; Br to 1 Mo and 1 Si; I to 1 Mo (×2)"}}, "at_the_top": {"bonds_to_the_slab_Å": {"Si2–Si(s)": [2.45], "Br3–Si(s)": [2.66], "Br3–Mo(s)": [2.72], "I4–Mo(s)": [2.96], "I5–Mo(s)": [2.9]}, "own_bonds_Å": {"Br1–Si2": 2.27, "Si2–I4": 2.61, "Si2–I5": 2.6}, "bader_charge_e": -0.73, "bader_charges_e": {"Br1": -0.6, "Si2": 1.03, "Br3": -0.5, "I4": -0.33, "I5": -0.33}, "work_function_eV": {"clean": 4.7, "with_it": 4.86}, "d_band_centre_of_the_bonded_atoms_when_clean_eV": -0.28, "largest_move_of_a_slab_atom_Å": 0.14, "wavenumbers_cm-1": "53i 26 39 44 50 59 72 78 84 93 112 137 254 282 403", "structure_Å": "Br1 0.00 0.00 4.52; Si2 -0.88 -0.37 2.47; Br3 1.90 -2.07 1.99; I4 -2.15 -2.65 2.49; I5 -2.93 1.23 2.35; Si(s) -0.56 -0.22 0.05; Mo(s) 1.04 -2.16 -0.59; Si(s) 3.39 -3.06 0.01; Mo(s) -2.16 -2.41 -0.46; Mo(s) -2.99 0.70 -0.50"}}, "run_times": ["a search for a fragment's poses with the learned potential PET-MAD (77 atoms): 308 s on 16 vCPUs (AMD EPYC).", "a search for a step's saddles with the learned potential PET-MAD (77 atoms): 325 s on 16 vCPUs (AMD EPYC).", "rev-vdW-DF2 search for a saddle and its ends in our DFT code, with the learned potential PET-MAD choosing the steps (77 atoms): 643 s on 16 vCPUs (AMD EPYC).", "rev-vdW-DF2 relaxation of a slab in our DFT code (72 atoms): 31 s on 16 vCPUs (AMD EPYC).", "rev-vdW-DF2 single point on a slab in our DFT code, with a search for lower electronic states, 3 runs (72 to 77 atoms): 15 to 220 s each on 16 vCPUs (AMD EPYC).", "r²SCAN+rVV10 single point on a slab in our DFT code, with a search for lower electronic states, 2 runs (72 to 77 atoms): 108 to 135 s each on 16 vCPUs (AMD EPYC).", "optB88-vdW single point on a slab in our DFT code, with a search for lower electronic states, 2 runs (72 to 77 atoms): 43 to 51 s each on 16 vCPUs (AMD EPYC).", "RPBE single point on a slab in our DFT code, with a search for lower electronic states, 2 runs (72 to 77 atoms): 33 to 35 s each on 16 vCPUs (AMD EPYC).", "searches for saddles and their ends with a learned potential, and not DFT (77 atoms): 17 s on one shared H100.", "rev-vdW-DF2 force constants of an adsorbate by finite differences in our DFT code (77 atoms): 335 s on 16 vCPUs (AMD EPYC)."]}